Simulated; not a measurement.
{"formula": "LaAu", "space_group": "Pnma", "property": "relaxed structure and ground state", "method": {"name": "AM05", "program": "VASP 6.6.1", "in_general": "The crystal is relaxed with density functional theory in VASP, a plane-wave PAW code, using AM05, a GGA functional, with spin. DFT starts from a learned potential's guess (PET-MAD or PET-OMat) where that lies near the starting structure, and from the starting structure too where the guess goes far. A few collinear magnetic orders are tried wherever a moment survives, and the relaxation keeps the starting symmetry unless such an order lowers it. All this is at 0 K, for perfectly ordered crystals, without zero-point energy, spin–orbit coupling, a Hubbard U or long-range dispersion forces. VASP gives the energies, forces and stresses, and our own optimiser moves the atoms and the cell, with the stress corrected for the finite cutoff."}, "structure": {"cell": {"a": 7.52, "b": 4.814, "c": 5.87}, "sites": [["La", "4c", 0.1855, 0.25, 0.14], ["Au", "4c", 0.0395, 0.25, 0.6452]], "relaxed_in": "AM05", "starting_structure": "a calculated one from the Materials Project", "before_relaxation": {"space_group": "Pnma", "cell": {"a": 7.651, "b": 4.894, "c": 5.885}, "sites": [["La", "4c", 0.1878, 0.25, 0.147], ["Au", "4c", 0.0399, 0.25, 0.6513]]}}, "values": {"volume_Å3_per_atom": 26.56, "density_g_per_cm3": 10.5, "formation_energy_eV_per_atom": -0.769, "band_gap_eV": 0.0, "magnetic_order": "none"}, "notes_on_the_results": {"notes": ["Relaxed LaAu: space group Pnma, 8 atoms in the primitive cell, 26.56 Å³ per atom, 10.50 g/cm³", "Neighbours: La has 7 Au at 3.11 to 3.20 Å and 8 La (4 at 3.92, 2 at 3.98 and 2 at 4.04 Å). Au has 2 Au at 3.01 Å and 7 La at 3.11 to 3.20 Å.", "Formation energy: −0.769 eV per atom, from double hcp La (space group P6_3/mmc) and fcc Au (space group Fm-3m).", "Magnetism: no moments. No lower state came from starting with parallel spins.", "Band gap (AM05): none, so it is a metal. The density of states at the Fermi level, averaged over about 0.1 eV, is 0.68 per eV per atom."]}, "run_times": {"this_calculation": ["VASP, AM05 single point, 4 runs (8 atoms): from 57 s (24 k-points, spin-polarised, light settings) to 2.5 min (240 k-points) on 16 vCPUs, summing to 6.5 min.", "The learned potential PET-OMat, finite-difference Hessian to precondition DFT's relaxation (8 atoms): 11 s on 4 vCPUs (AMD EPYC).", "VASP, AM05 relaxation (8 atoms, 90 k-points, 5 steps): 5.0 min on 16 vCPUs (Intel Xeon).", "VASP, AM05 single point with band energies (8 atoms, 224 k-points, bands at 116 k-points): 6.1 min on 16 vCPUs (AMD EPYC).", "Together these used 4.7 vCPU-hours."]}}